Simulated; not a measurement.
{"conductor": "CuAl2 (θ phase)", "grain_boundary": "asymmetric 31° boundary (-5 -3 4)/(-3 2 1)", "guest": "O", "series": ["One O atom in each repeat of the asymmetric 31° boundary (-5 -3 4)/(-3 2 1) of CuAl2 (θ phase)"], "method_of_the_energies": "Plane-wave PAW DFT in our DFT code, at 0 K, without vibrations or spin–orbit coupling. The periodic cell has 236 atoms, and two boundaries about 15 Å apart, which an inversion makes alike. r²SCAN relaxed its atoms (to 0.015 eV/Å, on a coarser mesh, and without the program's test for saddles) and its third vector. The energies are single points on a mesh of 18 k-points in the whole zone, in a single layer along the normal, with a Gaussian smearing of 0.15 eV extrapolated to none, and with the search for lower electronic states on. Those in PBEsol and RPBE are on r²SCAN's structures, scaled evenly to each method's own bulk volume. The plane waves fade out smoothly around 540 eV in r²SCAN, 510 eV in PBEsol and 510 eV in RPBE. The segregation energy is the cost of moving the guest to the boundary from the perfect crystal, so a negative one favours the boundary. In the perfect crystal the guest is taken as an added atom, and has the lowest of 2 forms that r²SCAN relaxed, in holes that a learned potential proposed. That cell is fixed, and has 144 sites and 66 k-points. Any of the host's formula units that are gained or lost count at the bulk's energy. The clean boundary has the same cutoffs and k-points.", "method_of_the_resistance": "Landauer transmission at zero bias between two semi-infinite perfect crystals, from plane-wave PAW DFT in our DFT code, in r²SCAN, PBEsol and LAK (the meta-GGA of Lebeda, Aschebrock and Kümmel), all on one structure. The junction's potential comes from a slab of 346 atoms, with about 15 Å or more of each crystal, k-points that span 38 Å or more, a Gaussian smearing of 0.1 eV and no search for lower electronic states. Each crystal's potential comes from a bulk run of its own. The plane waves fade out smoothly around 540 eV in r²SCAN, 510 eV in PBEsol and 570 eV in LAK. The conductance per area, G, is averaged over the electrons' energies at 300 K, with the atoms at rest, and is summed over 42 inequivalent k-points in r²SCAN, on a fixed mesh of 10×8. With G₁ and G₂ the perfect crystals' ballistic conductances, the specific resistance is 1/G − (1/G₁ + 1/G₂)/2, a formula that takes the arriving electrons' directions to be randomised. 1 fΩ m² is 10⁻¹⁵ Ω m². The junction is one boundary of the periodic cell, cut midway to the next on each side, and not relaxed again. The program's second, refined self-consistent run was left out.", "structure_found_by": "The clean boundary is the lowest that r²SCAN relaxed after a search on learned potentials. The learned potential PET-MAD relaxed one O atom in each of 199 of the boundary's holes, which gave 88 unlike sites that lie within 4 Å of its plane and beside a disturbed atom. This series takes that potential's three lowest, and others spread evenly over its ranks. This one was number 63 from the lowest, and r²SCAN relaxed it, with no annealing. The guests repeat with the cell.", "tests": "For three lone O and C atoms at such boundaries in Ru and Cu, finer meshes at the boundary changed the segregation energy by at most 0.025 eV (2.5%). A finer sum over k-points, with 15 Å of each crystal in place of 11, changed the added resistance by at most 3% of itself. Thicker grains weren't tested with a guest. Without one, grains about 1.7 times as thick changed the resistance by 7% in MoSi2, by 4% in Cu and by under 2% in seven other conductors. On 15 ordered grain boundaries in 11 conductors, 25 Å of each crystal in the slab changed the resistance by at most 0.5%. As a second code, SIESTA with TBtrans repeated 21 of our smaller general boundaries and faults in PBEsol, on the same structures and by the same formula. Of those, 9 had guests, and all were drawn at random. Our DFT code's whole resistance differed from SIESTA's by a median 0.9%, and by at most 19%.", "lab_check": "We found no usable measurement of what a known amount of an impurity adds to a boundary's resistance. On elemental metals' clean boundaries this method missed its lab check, as in earlier studies, since real polycrystals resisted up to several times as much. These energies haven't been compared with measurements.", "geometry": {"chosen": "At random, from the boundaries with unlike planes on the two sides that fit a small periodic cell, are turned by over 15° and lie over 10° from a symmetric one. It stands for a general boundary, but isn't a draw from a real film's.", "lower grain": {"plane": "(-5 -3 4)", "along_x": "[1 -3 -1]"}, "upper grain": {"plane": "(-3 2 1)", "along_x": "[-1 -1 -1]"}, "disorientation_deg": 31, "that_smallest_equivalent_rotation's_axis_from_the_boundary's_normal_deg": 90, "largest_strain_of_either_grain_in_the_plane_percent": 0.4, "r²SCAN_lattice_constants_A": [6.001, 6.001, 4.8]}, "guests_per_nm2": 0.91, "segregation_energy_eV": {"r²SCAN": 1.3, "PBEsol": 1.17, "RPBE": 1.06}, "resistance": {"r²SCAN": {"specific_resistance_fOhm_m2": 1.11, "conductance_per_fOhm_m2": 0.4608, "perfect_crystal's_ballistic_conductance_per_fOhm_m2": {"lower grain": 0.962, "upper grain": 0.933}, "percent_of_channels_reflected": {"lower grain": 52.1, "upper grain": 50.6}, "percent_that_must_reflect_for_want_of_a_channel_at_the_same_wavevector_of_this_cell": {"lower grain": 7.0, "upper grain": 4.0}, "change_in_the_resistance_on_every_other_k_point_percent": -0.1}, "PBEsol": {"specific_resistance_fOhm_m2": 1.05, "conductance_per_fOhm_m2": 0.484, "perfect_crystal's_ballistic_conductance_per_fOhm_m2": {"lower grain": 0.995, "upper grain": 0.964}, "percent_of_channels_reflected": {"lower grain": 51.4, "upper grain": 49.8}, "percent_that_must_reflect_for_want_of_a_channel_at_the_same_wavevector_of_this_cell": {"lower grain": 6.0, "upper grain": 3.0}, "change_in_the_resistance_on_every_other_k_point_percent": 1.3}, "LAK": {"specific_resistance_fOhm_m2": 1.15, "conductance_per_fOhm_m2": 0.4492, "perfect_crystal's_ballistic_conductance_per_fOhm_m2": {"lower grain": 0.944, "upper grain": 0.915}, "percent_of_channels_reflected": {"lower grain": 52.4, "upper grain": 50.9}, "percent_that_must_reflect_for_want_of_a_channel_at_the_same_wavevector_of_this_cell": {"lower grain": 7.0, "upper grain": 4.0}, "change_in_the_resistance_on_every_other_k_point_percent": -0.4}}, "its_range_across_methods_as_percent_of_their_mean": 9.5, "resistivity_that_one_such_boundary_across_a_line_every_10_nm_would_add_uOhm_cm": {"r²SCAN": 11.1, "PBEsol": 10.5, "LAK": 11.5}, "the_clean_boundary": {"r²SCAN_energy_J_m2": 0.49, "specific_resistance_fOhm_m2": {"r²SCAN": 0.999, "PBEsol": 0.932, "LAK": 1.03}}, "added_resistance": {"fOhm_m2": {"r²SCAN": 0.115, "PBEsol": 0.113, "LAK": 0.116}, "as_percent_of_the_clean": {"r²SCAN": 11.5, "PBEsol": 12.2, "LAK": 11.2}, "agreement": "Every method has the resistance rise.", "fOhm_m2_on_every_other_k_point": {"r²SCAN": 0.108, "PBEsol": 0.111, "LAK": 0.106}}, "the_boundary": {"about": "In r²SCAN, against the perfect crystal with as many atoms. An atom is disturbed if its dozen or so nearest neighbours lie, as a root mean square, over 0.24 Å from their places on either side, where one of the wrong element counts as missing. Those counts, the distances and the holes are of the host's atoms alone. A guest's neighbours reach to 1.25 times its shortest bond to another element, allowing for the atoms' sizes.", "guests": [{"height_over_the_boundary's_plane_A": 2.7, "neighbours_A": [["Al", 1.8], ["Al", 1.86], ["Al", 1.87], ["Cu", 2.15]], "Voronoi_volume_A3": 10.6}], "the_guest_in_the_bulk": {"sort": "an added atom", "neighbours_A": [["Al", 1.92], ["Al", 1.92], ["Al", 1.92], ["Al", 1.92]], "Voronoi_volume_A3": 10.6}, "farthest_that_a_host_atom_moved_A": 0.47, "with_the_guests": {"repeat's_area_A2": 110.3, "excess_volume_A3_per_A2": 0.15, "disturbed_atoms_per_nm2": 46.2, "thickness_of_their_layer_A": 8.6, "change_in_pairs_within_2.96_A_per_nm2": {"Al–Al": 21.8, "Al–Cu": -3.6, "Cu–Cu": 0.9}, "shortest_distances_A": {"Al–Al": {"here": 2.63, "in_the_bulk": 2.7}, "Al–Cu": {"here": 2.35, "in_the_bulk": 2.56}, "Cu–Cu": {"here": 2.37, "in_the_bulk": 2.4}}, "roomiest_hole's_distance_to_its_atoms_A": {"here": 2.12, "in_the_bulk": 1.85}}, "clean": {"repeat's_area_A2": 110.3, "excess_volume_A3_per_A2": 0.05, "disturbed_atoms_per_nm2": 42.6, "thickness_of_their_layer_A": 7.5, "change_in_pairs_within_2.96_A_per_nm2": {"Al–Al": 19.9, "Al–Cu": -2.7, "Cu–Cu": -0.9}, "shortest_distances_A": {"Al–Al": {"here": 2.62, "in_the_bulk": 2.7}, "Al–Cu": {"here": 2.34, "in_the_bulk": 2.56}, "Cu–Cu": {"here": 2.35, "in_the_bulk": 2.4}}, "roomiest_hole's_distance_to_its_atoms_A": {"here": 2.13, "in_the_bulk": 1.85}}}, "structure": {"repeat_in_the_plane_A": [[9.7691, 0.0, 0.0], [3.799, 11.289, 0.0]], "lower_crystal": {"fills_the_heights_below_A": 0.0, "vectors_A": [[-9.7691, 0.0, 0.0], [-3.799, -11.289, 0.0], [3.1029, 3.6834, 0.7826]], "atoms_A": [["Cu", 4.945, 4.665, 0.39], ["Cu", 4.364, 6.385, 1.958], ["Al", 1.897, 4.62, -2.565], ["Al", 6.161, 6.907, 0.218], ["Al", 4.988, 5.257, -2.099], ["Al", 3.07, 6.271, -0.249]]}, "atoms_between_A": [["Al", 6.172, 6.905, 0.213], ["Al", 10.504, 5.023, 0.247], ["Cu", 4.942, 4.657, 0.378], ["Cu", 11.715, 10.307, 0.392], ["Al", 6.173, 9.964, 0.533], ["Al", 10.506, 8.07, 0.571], ["Al", 9.26, 10.598, 1.01], ["Al", 3.821, 8.715, 1.033], ["Cu", 1.252, 2.711, 1.153], ["Cu", 8.047, 8.37, 1.185], ["Al", 5.485, 2.33, 1.293], ["Al", 9.81, 0.472, 1.332], ["Al", 8.573, 2.974, 1.788], ["Al", 3.126, 1.089, 1.807], ["Cu", 4.368, 6.397, 1.938], ["Cu", 7.354, 0.73, 1.967], ["Al", 8.584, 6.053, 2.09], ["Al", 3.121, 4.165, 2.1], ["Al", 6.258, 4.763, 2.546], ["Al", 11.662, 6.679, 2.563], ["Cu", 10.45, 4.434, 2.736], ["Cu", 7.462, 10.086, 2.76], ["Al", 6.227, 7.873, 2.885], ["Al", 11.669, 9.737, 2.91], ["Al", 4.989, 10.391, 3.361], ["Al", 9.318, 8.487, 3.407], ["Cu", 3.769, 8.157, 3.504], ["Cu", 6.769, 2.447, 3.511], ["Al", 1.186, 2.118, 3.633], ["Al", 5.579, 0.19, 3.745], ["Al", 4.286, 2.687, 3.97], ["Al", 8.662, 0.865, 4.188], ["Cu", 9.829, 6.166, 4.286], ["Cu", 3.052, 0.512, 4.318], ["Al", 4.237, 5.763, 4.332], ["Al", 8.684, 3.838, 4.48], ["Al", 7.399, 6.438, 4.826], ["Cu", 6.236, 4.197, 5.031], ["Al", 1.829, 4.535, 5.036], ["Cu", 13.001, 9.934, 5.133], ["Al", 11.664, 7.747, 5.15], ["Al", 7.452, 9.509, 5.276], ["Al", 5.114, 8.257, 5.647], ["Cu", 2.343, 2.225, 5.886], ["Al", 10.543, 10.174, 5.901], ["Cu", 9.268, 7.905, 5.937], ["Al", 6.752, 1.878, 5.983], ["Al", 5.137, 11.217, 6.248], ["Al", 4.166, 3.785, 6.361], ["Cu", 5.538, 5.99, 6.429], ["Al", 4.367, 0.611, 6.436], ["Al", 9.55, 5.535, 6.691], ["Al", 9.749, 2.583, 6.693], ["Cu", 8.611, 0.348, 6.915], ["Al", 3.137, 6.274, 6.943], ["Al", 3.318, 9.202, 7.471], ["Al", 7.365, 7.537, 7.472], ["Cu", 8.684, 9.735, 7.577], ["Al", 6.734, 4.378, 7.72], ["Al", 10.783, 7.734, 7.896], ["Cu", 5.267, 2.295, 7.994], ["Al", 1.725, 4.287, 8.182], ["Cu", 5.018, 7.397, 8.269], ["Al", 2.517, 1.629, 8.284], ["Al", 6.274, 9.985, 8.524], ["Cu", 4.328, 4.681, 8.545], ["Cu", 8.964, 4.205, 8.626], ["Al", 7.733, 1.987, 8.631], ["Al", 11.011, 10.37, 8.729], ["Al", 0.216, 0.188, 9.22], ["Al", 4.834, 0.246, 9.381], ["Cu", 2.792, 6.302, 9.5], ["Cu", 7.654, 6.135, 9.52], ["Al", 8.832, 8.458, 9.76], ["Al", 3.93, 8.528, 10.02], ["Al", 10.08, 5.921, 10.172], ["Cu", 6.432, 8.145, 10.281], ["Al", 10.019, 2.809, 10.295], ["Cu", 11.274, 8.217, 10.326], ["Al", 5.219, 2.908, 10.36], ["Al", 5.232, 5.922, 10.459], ["O", 3.424, 2.843, 10.824], ["Al", 7.599, 4.096, 10.93], ["Al", 2.483, 4.362, 10.995], ["Al", 2.72, 1.126, 11.068], ["Cu", 5.305, 10.183, 11.084], ["Cu", 10.147, 10.187, 11.089], ["Al", 7.563, 1.131, 11.16], ["Cu", 0.318, 0.847, 11.814], ["Al", 7.681, 9.845, 11.839], ["Al", 12.537, 9.971, 11.904], ["Cu", 5.138, 0.763, 11.924], ["Al", 7.676, 6.757, 12.008], ["Al", 2.819, 6.844, 12.075], ["Al", 10.027, 8.051, 12.548], ["Al", 5.197, 8.055, 12.56], ["Cu", 8.842, 2.739, 12.663], ["Al", 10.091, 4.978, 12.728], ["Cu", 3.977, 2.699, 12.895], ["Al", 5.2, 4.923, 12.912], ["Al", 6.421, 2.44, 13.369], ["Cu", 7.672, 4.682, 13.446], ["Al", 1.465, 2.447, 13.481], ["Cu", 2.728, 4.685, 13.493], ["Al", 5.292, 10.676, 13.603], ["Al", 10.209, 10.686, 13.629], ["Al", 8.787, 0.64, 14.097], ["Al", 3.844, 0.576, 14.127], ["Cu", 11.325, 6.639, 14.254], ["Cu", 6.457, 6.627, 14.266], ["Al", 7.698, 8.853, 14.338], ["Al", 12.579, 8.86, 14.34], ["Al", 8.895, 6.358, 14.919], ["Al", 3.993, 6.34, 14.994], ["Cu", 10.14, 8.577, 15.033], ["Cu", 5.247, 8.566, 15.038], ["Al", 8.913, 3.253, 15.159], ["Al", 3.99, 3.306, 15.253]], "upper_crystal": {"fills_the_heights_above_A": 15.437, "vectors_A": [[-4.8846, 0.0, 0.0], [1.0856, -11.289, 0.0], [-2.3837, 3.8727, 1.57]], "atoms_A": [["Cu", 6.436, 6.631, 14.261], ["Cu", 5.247, 8.57, 15.044], ["Al", 4.014, 3.278, 15.188], ["Al", 5.169, 8.051, 12.547], ["Al", 5.187, 4.985, 12.762], ["Al", 3.995, 6.344, 14.972]]}}, "run_times": ["relaxations of the guest in the boundary's holes, on the learned potential PET-MAD (236 atoms): 682 s on 32 vCPUs (AMD EPYC).", "r²SCAN relaxation of the boundary with its guest, in our DFT code (236 atoms): 249 s on 16 vCPUs (Intel Xeon 6975P-C).", "r²SCAN single points of the grains' perfect crystals, in our DFT code (6 atoms): 6 s on one H200.", "r²SCAN relaxation of the clean boundary, in our DFT code (234 atoms): 15 s on one H200.", "relaxations of the guest in the perfect crystal's holes, on the learned potential PET-MAD (145 atoms): 331 s on 32 vCPUs (AMD EPYC).", "r²SCAN relaxation of the guest in the perfect crystal, in our DFT code, 2 runs (145 atoms): 13 to 18 s each on one H200.", "r²SCAN single point of the perfect supercell, in our DFT code, 2 runs (144 atoms): 9 to 60 s each on one H200.", "r²SCAN single point of the guest in the perfect crystal, in our DFT code (145 atoms): 54 s on one H200.", "PBEsol relaxation of the bulk, in our DFT code (6 atoms): 36 s on 16 vCPUs (AMD EPYC).", "PBEsol single point of the guest in the perfect crystal, in our DFT code (145 atoms): 36 s on one H200.", "PBEsol single point of the perfect supercell, in our DFT code (144 atoms): 23 s on one H200.", "RPBE relaxation of the bulk, in our DFT code (6 atoms): 35 s on 16 vCPUs (AMD EPYC).", "RPBE single point of the guest in the perfect crystal, in our DFT code (145 atoms): 38 s on one H200.", "RPBE single point of the perfect supercell, in our DFT code (144 atoms): 26 s on one H200.", "r²SCAN single point of the bicrystal with its guests, in our DFT code (236 atoms): 2,317 s on 32 vCPUs (Intel Xeon).", "r²SCAN single points of the grains' perfect crystals, in our DFT code (6 atoms): 16 s on one H100.", "PBEsol single point of the bicrystal with its guests, in our DFT code (236 atoms): 495 s on 32 vCPUs (AMD EPYC).", "PBEsol single points of the grains' perfect crystals, in our DFT code (6 atoms): 13 s on one H100.", "RPBE single point of the bicrystal with its guests, in our DFT code (236 atoms): 387 s on 32 vCPUs (AMD EPYC).", "RPBE single points of the grains' perfect crystals, in our DFT code (6 atoms): 15 s on one H100.", "r²SCAN single point of the bicrystal, in our DFT code (234 atoms): 45 s on one H100.", "PBEsol single point of the bicrystal, in our DFT code (234 atoms): 30 s on one H100.", "RPBE single point of the bicrystal, in our DFT code (234 atoms): 33 s on one H100.", "r²SCAN transmission in our DFT code (346 atoms): 5,707 s on 32 vCPUs (Intel Xeon).", "PBEsol transmission in our DFT code (346 atoms): 1,615 s on 32 vCPUs (AMD EPYC).", "LAK transmission in our DFT code (346 atoms): 2,368 s on 32 vCPUs (AMD EPYC).", "r²SCAN transmission in our DFT code (345 atoms): 157 s on one H100.", "PBEsol transmission in our DFT code (345 atoms): 131 s on one H100.", "LAK transmission in our DFT code (345 atoms): 161 s on one H100.", "r²SCAN relaxation of the boundary with its guests taken out again, in our DFT code (234 atoms): 241 s on 16 vCPUs (Intel Xeon)."]}